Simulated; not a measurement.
{"formula": "SeBrCl3", "space_group": "Cc", "property": "orbital make-up of the electronic states", "method": {"name": "r²SCAN+rVV10, with Löwdin's projections of the states", "program": "our DFT code", "known_error": "In our tests on 61 crystals, our DFT code and VASP agreed within 0.05 eV on a centre and 1 point on a share nine times in ten, but another choice of orbitals often changes a share by 10 to 60% of itself, and typically moves a centre by 0.1 eV, or by 0.3 for an early metal's d and 0.7 for a metal's p."}, "notes": ["Our DFT code projects the states on free atoms' orbitals, made orthogonal by Löwdin's method, and our own script averages over energy, so counts and shares are approximate.", "A shell's centre is the mean energy of the middle 80% of its filled states, over all its element's atoms, and its marks are the means around their 10% and 90% points. Its count includes its share of the bonds, so a formally empty shell has one too.", "Energies are from the valence-band top, and states are counted down to −17 eV. A shell may have gaps between its marks, so its centre is a mean and needn't be a level. Weight in a distant band can pull a mark far out, and the centre too.", "The shares of the highest filled and the lowest empty state are means over any states that are degenerate with them. Those within 0.3 eV can differ, since a flatter band nearby can outweigh that state.", "The rest of the states lies in shells that aren't named, such as most elements' outer s, or in no orbital, as between the atoms.", "These states are calculated without spin–orbit coupling, which would split Br 4p and Se 4p.", "The remaining notes are on the crystal's structure and ground state.", "The gap of a halide in r²SCAN+rVV10 is typically 25 to 35% too narrow, by our tests."], "values": {"filled_shells": {"Se 4p": {"electrons_per_atom": 3.0, "centre_eV": null, "lower_mark_eV": null, "upper_mark_eV": -4.0}, "Br 4p": {"electrons_per_atom": 5.1, "centre_eV": -1.43, "lower_mark_eV": -4.6, "upper_mark_eV": -0.3}, "Cl 3p": {"electrons_per_atom": 5.3, "centre_eV": -1.76, "lower_mark_eV": -4.8, "upper_mark_eV": -0.5}}, "shares_within_0.3_eV_of_the_valence_band_top_percent": {"Cl 3p": 54, "Br 4p": 40, "Se 4p": 1, "the rest": 6}, "shares_within_0.3_eV_of_the_conduction_band_bottom_percent": {"Se 4p": 45, "Br 4p": 26, "Cl 3p": 21, "the rest": 8}, "shares_of_the_highest_filled_state_percent": {"Cl 3p": 62, "Br 4p": 26, "Se 4p": 2, "the rest": 10}, "shares_of_the_lowest_empty_state_percent": {"Se 4p": 45, "Br 4p": 24, "Cl 3p": 22, "the rest": 9}}, "structure": {"cell": {"a": 7.278, "b": 14.588, "c": 6.213, "beta": 124.17}, "sites": [["Se", "4a", 0, 0.0785, 0], ["Br", "4a", 0.2389, 0.1843, 0.99], ["Cl", "4a", 0.2392, 0.0646, 0.4704], ["Cl", "4a", 0.257, 0.4353, 0.0321], ["Cl", "4a", 0.2805, 0.3217, 0.5146]], "relaxed_in": "r²SCAN+rVV10", "starting_structure": "a calculated one from the Alexandria database"}, "ground_state": {"method": "r²SCAN+rVV10", "program": "our DFT code", "energy_above_hull_meV_per_atom": 23, "magnetic_order": "none"}, "notes_on_the_results": {"notes": ["Part of Se 4p lies far down, among the s bands, which pull its lower mark down to −13.6 eV, and can pull its centre too, which comes out at −5.67 eV, so neither is given as a value."]}, "run_times": {"this_property": ["Our DFT code, r²SCAN+rVV10 single point with density of states (10 atoms, 5×5×5 k-mesh, 10×10×10 k-mesh for the density of states): 78 s on 16 vCPUs (Intel Xeon)."]}}